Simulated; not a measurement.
{"formula": "CeUZn2Sb2O2", "space_group": "P4mm", "property": "magnetic ground state among collinear orders", "method": {"name": "r²SCAN", "program": "dft", "known_error": "On compounds of Ce, Yb and the actinides in our tests, it told rightly whether a magnet has a net moment or is an antiferromagnet in 29 of 41, and gave moments to 30 of 43 that have no magnetic order."}, "notes": ["The moments are spins alone, and a site's is that within a sphere whose radius is about 0.4 of its atom's shortest bond.", "The values with spin–orbit coupling rest on a further run, with no atom moved and the spins started along c. All the others leave it out. A small change in Ce's spin doesn't show that the coupling matters little.", "The polarisation is averaged over about 0.1 eV.", "r²SCAN leaves the 4f electron of trivalent Ce at the Fermi level, which can make an insulator a metal. A partly filled 4f shell has several states in r²SCAN, and a calculation can end in one that is up to 0.1 eV per atom above the lowest.", "A partly filled 5f shell has several states in r²SCAN, and a calculation can end in one that is up to 0.1 eV per atom above the lowest, with another gap and another ranking of the magnetic orders. In our tests, r²SCAN's volumes for metals with moments on uranium ran from 4% too small to 7% too large.", "The moments on uranium are the spins alone, without the orbital moment, which opposes the spin and is usually as large or larger. The real moments on uranium, and their order, may be quite different, and in many such metals they vanish.", "r²SCAN can give a metal moments that are too large, or that the real one lacks, and can choose the wrong order.", "The moment on Ce is the spin alone, without the orbital moment, which opposes the spin and is usually larger."], "caution": "Some of these results are doubtful; see the notes after them.", "structure": {"cell": {"a": 4.15, "c": 9.578}, "sites": [["Ce", "1a", 0, 0, 0], ["U", "1b", 0.5, 0.5, 0.2446], ["Zn", "2c", 0.5, 0, 0.6232], ["Sb", "1a", 0, 0, 0.4418], ["Sb", "1b", 0.5, 0.5, 0.8066], ["O", "2c", 0.5, 0, 0.1275]], "relaxed_in": "r²SCAN", "starting_structure": "a calculated one from the Open Quantum Materials Database"}, "values": {"magnetic_order": "ferromagnetic", "kind_of_order_is_decided_in_this_method": false, "net_moment_μB_per_formula_unit": 3.99, "magnetisation_T": 0.28, "site_moments_μB": {"Ce": 0.99, "U": 2.22, "O": -0.03}, "spin_polarisation_at_fermi_level_percent": 78, "with_spin_orbit": {"sizes_of_spin_moments_μB": {"Ce": 0.98, "U": 2.08}, "net_spin_moment_μB_per_formula_unit": 3.84}, "without_it_on_the_same_k_points": {"sizes_of_spin_moments_μB": {"Ce": 0.99, "U": 2.21}, "net_spin_moment_μB_per_formula_unit": 3.97}, "list_of_orders_from_another_structure_or_filling": [{"order": "spins opposed in half of the U–U pairs at 4.14 Å, half of the Ce–U pairs at 3.76 Å and half at 7.77 Å", "energy_meV_per_magnetic_atom": -22}, {"order": "parallel spins", "energy_meV_per_magnetic_atom": 0}, {"order": "spins opposed in none of the U–U pairs at 4.14 Å, none of the Ce–U pairs at 3.76 Å and all at 7.77 Å", "energy_meV_per_magnetic_atom": 2.5}, {"order": "Ce opposed to U (spins opposed in none of the U–U pairs at 4.14 Å, all of the Ce–U pairs at 3.76 Å and all at 7.77 Å)", "energy_meV_per_magnetic_atom": 11.3}, {"order": "spins opposed in all of the U–U pairs at 4.14 Å, half of the Ce–U pairs at 3.76 Å and half at 7.77 Å", "energy_meV_per_magnetic_atom": 13.0}]}, "ground_state": {"method": "r²SCAN", "program": "dft", "energy_above_hull_meV_per_atom": 50}, "notes_on_the_results": {"notes": ["By their coarse meshes of k-points, the list's energies can be several meV off.", "The magnetic order is undecided, since an order that lay near or below parallel spins in rougher runs has no final run on this structure. The values are for the lowest that has one.", "This is the lowest state found from seven collinear starts. The list's distances and energies, per Ce or U atom, are from rougher runs with fewer k-points, on the structure to which parallel spins first relaxed. With the two compared states relaxed and with the full k-points, the best other state, with Ce opposed to U, lies 41 meV per Ce or U atom higher. The list leaves out further states, from +10.8 up.", "Parallel spins gain 111 meV per Ce or U atom by a distortion that changes the crystal's symmetry, to which an opposed order led. Much of that gain may come from another filling of the f orbitals, and not from the atoms' moves.", "A distortion to a lower symmetry strains the crystal by up to 0.5% and shifts atoms by up to 0.04 Å, which is averaged out in the structure that is given. Before that averaging, U has 4 O (1 at 2.31, 2 at 2.36 and 1 at 2.41 Å); Ce has 4 O (1 at 2.38, 2 at 2.41 and 1 at 2.44 Å).", "Another order, which lay 22 meV per Ce or U atom below parallel spins in the rougher runs, has no final run on this state's structure. So their lead may be smaller.", "The list is from before parallel spins gained 111 meV per Ce or U atom, so its differences hold much of that gain, and aren't couplings of the spins.", "It isn't a half-metal: the minority spin has a gap of 0.40 eV, but the Fermi level lies 0.20 eV above it. DFT can miss strong correlation in the 5f bands of uranium, so the real states at the Fermi level may be quite different.", "The ground state's bands, in r²SCAN, touch or overlap only slightly, and that functional can close a real gap.", "Spin–orbit coupling takes the ground state's density of states at the Fermi level from 0.07 to 0.09 per eV per atom."]}}